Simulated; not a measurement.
{"formula": "K2Sn(SO4)2", "space_group": "R-3m", "property": "electric field gradients and quadrupole couplings", "method": {"name": "r²SCAN", "program": "dft", "known_error": "In our tests on 74 crystals, 83 quadrupole couplings of various elements lay typically 10% from the measured ones, and within 25% four times in five, though small ones can be far off."}, "notes": ["The gradients are for atoms at rest. Vzz is the tensor's principal value of largest size. A coupling is the size of eQVzz/h, for the isotope's tabulated quadrupole moment Q (Stone, IAEA, INDC(NDS)-0833, 2021). A site's number counts its element's sites in the structure's order.", "Spin–orbit coupling is left out, which can move the gradients at and beside Sn. In our tests it moved some heavy elements' by next to nothing, and Bi's in Bi₂Se₃ by over half.", "The remaining notes are on the crystal's structure and ground state.", "The gap in r²SCAN is typically 20 to 30% too narrow, by our tests."], "structure": {"cell": {"a": 5.473, "c": 20.696}, "sites": [["K", "6c", 0, 0, 0.2014], ["Sn", "3a", 0, 0, 0], ["S", "6c", 0, 0, 0.4007], ["O", "6c", 0, 0, 0.3297], ["O", "18h", 0.1478, 0.8522, 0.5747]], "relaxed_in": "r²SCAN", "starting_structure": "a calculated one, made by putting other elements into a structure from the Materials Project or the Crystallography Open Database and relaxing it with the learned potential PET-OMat"}, "values": {"sites": {"K": {"Vzz_1e21_V_per_m2": -0.7, "asymmetry": 0.0, "Vzz_axis": "along c (towards a neighbouring O)", "isotope": "39K", "quadrupole_coupling_size_MHz": 1.02, "highest_NQR_line_MHz": 0.508}, "Sn": {"Vzz_1e21_V_per_m2": -6.15, "asymmetry": 0.0}, "S": {"Vzz_1e21_V_per_m2": -0.97, "asymmetry": 0.0, "isotope": "33S", "quadrupole_coupling_size_MHz": 1.62, "highest_NQR_line_MHz": 0.811}, "O1": {"Vzz_1e21_V_per_m2": 13.0, "asymmetry": 0.0, "isotope": "17O", "quadrupole_coupling_size_MHz": 8.04, "highest_NQR_line_MHz": 2.41}, "O2": {"Vzz_1e21_V_per_m2": 13.3, "asymmetry": 0.13, "isotope": "17O", "quadrupole_coupling_size_MHz": 8.22, "highest_NQR_line_MHz": 2.46}}}, "ground_state": {"method": "r²SCAN", "program": "dft", "energy_above_hull_meV_per_atom": 38, "magnetic_order": "none"}, "run_times": {"this_property": ["r²SCAN single point with electric field gradients (13 atoms, 245 k-points): 7 s on 4 vCPUs (AMD EPYC)."]}}